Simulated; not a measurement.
{"formula": "Rh3Sb2Te2", "space_group": "P2_1/c", "property": "electric field gradients and quadrupole couplings", "method": {"name": "r²SCAN", "program": "dft", "known_error": "In our tests on 74 crystals, 83 quadrupole couplings of various elements lay typically 10% from the measured ones, and within 25% four times in five, though small ones can be far off."}, "notes": ["The gradients are for atoms at rest. Vzz is the tensor's principal value of largest size. A coupling is the size of eQVzz/h, for the isotope's tabulated quadrupole moment Q (Stone, IAEA, INDC(NDS)-0833, 2021). A site's number counts its element's sites in the structure's order.", "Spin–orbit coupling is left out, which can move the gradients at and beside Sb and Te. In our tests it moved some heavy elements' by next to nothing, and Bi's in Bi₂Se₃ by over half."], "caution": "Some of these results are doubtful; see the notes after them.", "structure": {"cell": {"a": 6.902, "b": 6.763, "c": 6.87, "beta": 108.72}, "sites": [["Rh", "2a", 0, 0, 0], ["Rh", "4e", 0.2701, 0.0248, 0.7417], ["Sb", "4e", 0.3798, 0.1508, 0.1214], ["Te", "4e", 0.1303, 0.6632, 0.8746]], "relaxed_in": "r²SCAN", "starting_structure": "a calculated one from the Alexandria database"}, "values": {"sites": {"Rh1": {"Vzz_1e21_V_per_m2": -2.53, "asymmetry": 0.97}, "Rh2": {"Vzz_1e21_V_per_m2": -3.06, "asymmetry": 0.91}, "Sb": {"Vzz_1e21_V_per_m2": 26.8, "asymmetry": 0.22, "Vzz_axis": "at 84° to its shortest bond (to Rh)", "isotope": "121Sb", "quadrupole_coupling_size_MHz": 351, "highest_NQR_line_MHz": 104}, "Te": {"Vzz_1e21_V_per_m2": -14.1, "asymmetry": 0.09}}}, "ground_state": {"method": "r²SCAN", "program": "dft", "energy_above_hull_meV_per_atom": 79, "magnetic_order": "none"}, "notes_on_the_results": {"notes": ["By Löwdin's projections, Sb's p orbital along the axis of Vzz holds 0.94 electrons, and the two across it 1.10 each on average. These counts move charge from anions to cations, so they compare only between sites with like neighbours, and to about 0.03 electron. In our tests an imbalance of under 0.2 electron followed the gradient poorly.", "At Rh1, Rh2 and Te, a coarser mesh of k-points may change the gradient by up to a quarter, or by 0.04 × 10²¹ V/m² where it is small.", "Where the asymmetry is near 1, Vzz's sign and axis say little."]}, "run_times": {"this_property": ["r²SCAN single point with electric field gradients, 2 runs (14 atoms): 30 s (280 k-points) and 83 s (630 k-points) on 16 vCPUs (Intel Xeon).", "r²SCAN single point (14 atoms, 280 k-points): 29 s on 16 vCPUs (Intel Xeon).", "Together these used 38 vCPU-minutes."]}}